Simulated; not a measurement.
{"formula": "Hf2TaN4", "space_group": "Fd-3m", "property": "plasma frequency and Fermi velocity", "method": {"name": "r²SCAN", "program": "The DFT code and BoltzTraP2 26.3.1", "known_error": "In our tests on 28 metals, its plasma frequencies missed the measured ones by 13% in the median and were mostly too high, most of all in the magnets Fe and FeSn, at 1.7 and 2.6 times the measured."}, "notes": ["BoltzTraP2 interpolated the bands from 1903 irreducible k-points. The sums over the Fermi surface are at 300 K, without spin–orbit coupling. The plasma frequency is Drude's, unscreened. All electrons are taken to have one mean free path λ, which isn't calculated. Correlations that make electrons heavier are left out."], "structure": {"origin_choice": 2, "cell": {"a": 8.93}, "sites": [["Hf", "16c", 0, 0, 0], ["Ta", "8b", 0.375, 0.375, 0.375], ["N", "32e", 0.2471, 0.2471, 0.2471]], "relaxed_in": "r²SCAN", "starting_structure": "a calculated one from the Alexandria database"}, "values": {"plasma_frequency_eV": 3.55, "rms_fermi_velocity_1e5_m_per_s": 3.8, "resistivity_times_mean_free_path_1e-16_ohm_m2": 18.2}, "ground_state": {"method": "r²SCAN", "program": "dft", "energy_above_hull_meV_per_atom": 104, "magnetic_order": "none"}, "notes_on_the_results": {"notes": ["On their own k-mesh, these sums have 0.42 states per eV and atom at the Fermi level."]}, "run_times": {"this_property": ["r²SCAN single point with band energies, 2 runs (14 atoms, 7×7×7 k-mesh): 13 s (bands at 22 k-points) and 17 s (bands at 56 k-points) on 4 vCPUs (AMD EPYC).", "r²SCAN single point with band energies, 9 runs (14 atoms, 7×7×7 k-mesh): from 9 s (bands at 120 k-points) to 44 s (bands at 1,903 k-points) on 16 vCPUs (AMD EPYC), summing to 3.2 min.", "BoltzTraP2, band interpolation and Boltzmann transport, 6 runs (14 atoms): from 6 s (4 bands, 22 irreducible k-points) to 53 s (4 bands, 1,903 irreducible k-points) on 4 vCPUs (AMD EPYC), summing to 92 s.", "Together these used 60 vCPU-minutes."]}}